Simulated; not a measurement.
{"formula": "CsEuMgSe3", "space_group": "Cmcm", "property": "electric field gradients and quadrupole couplings", "method": {"name": "r²SCAN+rVV10", "program": "dft", "known_error": "In our tests on 74 crystals, none a known magnet or with a U, 83 quadrupole couplings lay typically 10% from the measured ones, but small ones can be far off, and in four salts with nearly degenerate d orbitals Fe's Mössbauer splittings were mostly 1.6 to 3 times too large."}, "notes": ["The gradients are for atoms at rest. Vzz is the tensor's principal value of largest size. A coupling is the size of eQVzz/h, for the isotope's tabulated quadrupole moment Q (Stone, IAEA, INDC(NDS)-0833, 2021). A site's number counts its element's sites in the structure's order.", "Spin–orbit coupling is left out, which can move the gradients at and beside Eu. In our tests it moved some heavy elements' by next to nothing, and Bi's in Bi₂Se₃ by over half.", "The gradients are those of the magnetic state, whose order, uneven filling of the orbitals or slight distortion can give a site a gradient or an asymmetry that the structure's symmetry forbids. Where it makes a site's atoms differ, the largest is given. An NQR line leaves out the hyperfine field of that order, which would split it.", "The remaining notes are on the crystal's structure and ground state.", "r²SCAN can make the volume of a compound of divalent Eu 5% too small."], "caution": "Some of these results are doubtful; see the notes after them.", "values": {"sites": {"Cs": {"Vzz_1e21_V_per_m2": 3.82, "asymmetry": 0.16, "isotope": "133Cs", "quadrupole_coupling_size_MHz": 0.317, "highest_NQR_line_MHz": 0.068}, "Eu": {"Vzz_1e21_V_per_m2": null}, "Mg": {"Vzz_1e21_V_per_m2": -1.04, "asymmetry": 0.58, "Vzz_axis": "along c", "isotope": "25Mg", "quadrupole_coupling_size_MHz": 5.03, "highest_NQR_line_MHz": 1.43}, "Se1": {"Vzz_1e21_V_per_m2": -6.53, "asymmetry": 0.62}, "Se2": {"Vzz_1e21_V_per_m2": 2.44, "asymmetry": 0.52}}}, "structure": {"cell": {"a": 4.364, "b": 15.508, "c": 11.428}, "sites": [["Cs", "4c", 0, 0.26, 0.25], ["Eu", "4a", 0, 0, 0], ["Mg", "4c", 0, 0.5373, 0.25], ["Se", "4c", 0, 0.9462, 0.25], ["Se", "8f", 0, 0.3801, 0.5576]], "relaxed_in": "r²SCAN+rVV10", "starting_structure": "a calculated one from the Alexandria database"}, "ground_state": {"method": "r²SCAN+rVV10", "program": "dft", "energy_above_hull_meV_per_atom": 54, "magnetic_order": "antiferromagnetic", "kind_of_order_is_decided_in_this_method": false}, "notes_on_the_results": {"notes": ["In 10²¹ V/m², Vzz comes out as +4.42 (asymmetry 0.06) at Eu. That isn't given as a value, since the f shell isn't half full, and this calculation can't be relied on for which of its orbitals are filled.", "At Cs, Se1 and Se2, a coarser mesh of k-points may change the gradient by up to a quarter, or by 0.04 × 10²¹ V/m² where it is small.", "The remaining notes are on the crystal's structure and ground state.", "The magnetic order is undecided, since the lowest states are too close to rank with confidence.", "r²SCAN puts europium's filled 4f states too high, which often closes a gap. In that functional the crystal's electrons nearly fill whole bands, so the real one may well be a semiconductor.", "r²SCAN+rVV10 can choose the wrong magnetic order in a metal."]}, "run_times": {"this_property": ["r²SCAN+rVV10 single point with electric field gradients, 2 runs (24 atoms, spin-polarised): 2.7 min (144 k-points) and 4.5 min (240 k-points) on 16 vCPUs (Intel Xeon)."]}}